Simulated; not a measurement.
{"film": "amorphous In–Zn oxide (In:Zn = 2:1)", "defect": "an oxygen vacancy", "method": "Plane-wave PAW DFT in VASP 6.6.1, with the potentials In_d, Ga_d_GW, Zn, O and H, at 450 eV, in a periodic amorphous cell of about 72 metal atoms, made self-consistent at the one k-point (¼, ¼, ¼). Each run begins with a rough one in PBEsol, which in a charged cell gives a BRMIX warning, as it starts from neutral atoms. Every run is a single point at a structure that r²SCAN relaxed in our DFT code, in a cell that a learned potential had quenched. A defect's structure is a minimum from a search about one site. It needn't be the lowest there, nor its charge the stable one. The cell has one defect for about 100 O, and a uniform background cancels any charge. Its O are matched to the perfect film's by the least movement, which also names any vacant site, and a distance from the defect is from the nearest of that site and its H. r²SCAN and LAK are meta-GGAs, and HSE06 is a screened hybrid. A shift is a core electron's binding energy, as XPS sees it, less its element's mean in the perfect cell. An initial-state shift has no hole, and is that of the depth of r²SCAN's 1s level, for the metals too. A shift with the hole comes from the cost in total energy of taking an electron from one atom's O 1s, In 3d, Ga 2p or Zn 2p shell and out of the cell, while the valence electrons relax, without spin, and the atoms and the other core electrons are held. That cost less the 1s level's depth is set against its mean over eight O, or two atoms of that metal, drawn at random from the perfect cell, and the difference is added to the initial-state shift. A defect's cell is aligned with the perfect one on the levels of the half of the atoms that lie furthest from the defect. The atoms described are any hydroxyl's O, the nearest metal to any H on metal and, where electrons are trapped, the nearby metal or pair of metals whose spheres gain most s electrons in r²SCAN. Beside an H, those must also match the metals that hold the electrons in our DFT code. If that leaves no O or no metal, the most changed one is added, which is that within 4 Å whose 1s level the defect moves most, up or down. In, Ga and Zn count as bonded to O within 2.65, 2.35 and 2.5 Å, and to H within 2.45, 2.2 and 2.25, and H to O within 1.3.", "film's_making": "The film is modelled by 8 cubic, periodic and stoichiometric cells of 168 atoms, with no surface and no hydrogen of their own. A learned potential cooled each from a melt, at 30 K/ps from 1,900 to 700 K, at no pressure. Most compositions were cooled more slowly, but those like this one then tend to crystallise. r²SCAN relaxed the cells to zero pressure, though a cube keeps a shear stress of about 1 GPa, and aged them: it put a vacancy (neutral, and +2) or a proton at each O, or a hydride beside each metal atom, relaxed, undid that and relaxed again, and kept any form that was over 0.04 eV lower with no O–O or metal–metal bond. A wider search can still find lower ones. A sputtered or ALD film isn't made so, and its structure may differ.", "known_errors": "An initial-state shift can have the wrong sign beside a defect: in our first 450 or so defects, r²SCAN's hole added 0.4 to 1.0 eV at a hydroxyl, and took 0.3 to 1.0 eV from a metal with trapped electrons, 0.2 ± 0.1 from a hydride's metal and 0.1 ± 0.2 from an O beside a vacancy. Beside a charged defect that was alone, with no free carriers, the shifts would be roughly 0.2 eV higher for each positive charge and lower for each negative one, which can be 100% of them, and that isn't added. The few drawn atoms leave the zero of the shifts with a hole unsure by about 0.04 eV, or 8% of a shift of 0.5 eV. In five defects' cells, a cutoff of 600 eV or four k-points moved r²SCAN's shifts by at most 0.01 eV, or 2% of their mean size. Between gases, such shifts were within about 5% of those of PySCF with all electrons, though each metal had only two or three gases. No larger cell was tried, and no second code has repeated a film.", "lab_check": "Against hydroxyls' measured O 1s shifts in eight crystalline hydroxides and oxyhydroxides, r²SCAN's were 14% (0.16 eV) off on average, mostly too small, which passes our bar of 25%. LAK's and HSE06's were 12% off. In amorphous InGaZnO₄, ZnGa₂O₄ and ZnAl₂O₄, seven separations of O 1s from a metal's line, less the same in that metal's own oxide, were 92% (0.23 eV) off in r²SCAN, which misses that bar, though the sources themselves scatter by 0.1 to 0.3 eV. The shifts of metal–metal bonds in GaSe and InSe had the right sign and were 33% too small, but are too few for a test. No shift at a vacancy or a hydride was checked.", "series": "XPS shifts: oxygen vacancies in amorphous In–Zn oxide (In:Zn = 2:1)", "cell": {"name": "cell 2, site 166", "atoms_with_no_defect": "In48 Zn24 O96", "side_Å": 13.0, "film's_density_g/cm³": 6.48}, "charge": "0", "metals_about_the_vacant_site_in_the_perfect_film": "In3Zn", "atoms_within_4_Å_of_the_defect_or_described_below,_by_their_numbers_in_this_cell,_xyz_in_Å": "the vacant site: 0.00 0.00 0.00; In 11: 1.49 0.78 -0.02; Zn 65: -0.80 1.15 -1.15; In 29: -0.35 -0.55 2.05; O 112: -1.24 -0.56 -2.04; O 91: -0.50 -2.36 0.99; O 101: 1.26 0.78 2.26; O 116: 2.50 -1.02 0.36; O 161: -2.31 0.13 1.76; In 35: -1.41 -2.48 -0.92; O 105: -1.93 2.53 -0.25; O 95: 1.32 2.98 0.39; O 140: 0.55 -2.87 -1.55; In 12: 1.56 -2.92 0.38; O 123: 2.73 1.55 -1.51; O 149: -0.25 2.84 -2.26", "about_this_form": ["In r²SCAN this form's highest filled level lies over the conduction edge or within 0.3 eV of it, so in a larger cell the band may take its electrons."], "atoms": [{"line": "O 1s of atom 112", "is": "the most changed O within 4 Å", "neighbours_(and_how_many_O_each_metal_has)": "Zn at 1.98 Å (3 O), Zn at 2.09 Å (5 O), In at 2.20 Å (6 O), In at 2.23 Å (5 O)", "from_the_defect_Å": 2.45, "in_the_perfect_film": "Zn at 2.07 Å (4 O), Zn at 2.07 Å (4 O), In at 2.10 Å (5 O), In at 2.11 Å (6 O)", "moved_from_there_Å": 0.41, "initial-state_shift_in_r²SCAN_eV": 0.13, "of_which_the_change_from_the_perfect_film_eV": 0.32, "shift_with_the_hole_eV": {"r²SCAN": -0.15, "LAK": -0.2, "HSE06": -0.23}}, {"line": "In 3d of atom 11", "is": "a metal with a share of the trapped electrons", "neighbours": "O at 2.08, 2.09, 2.24 and 2.29 Å; nearest metal Zn at 2.58 Å", "from_the_defect_Å": 1.68, "in_the_perfect_film": "O at 2.07, 2.07, 2.16, 2.18, 2.23 and 2.56 Å; nearest metal In at 3.10 Å", "moved_from_there_Å": 0.59, "s_electrons_gained_in_r²SCAN": 0.12, "initial-state_shift_in_r²SCAN_eV": -0.09, "of_which_the_change_from_the_perfect_film_eV": 0.36, "shift_with_the_hole_eV": {"r²SCAN": -0.94, "LAK": -1.04, "HSE06": -1.11}}, {"line": "Zn 2p of atom 65", "is": "a metal with a share of the trapped electrons", "neighbours": "O at 1.98, 2.00 and 2.09 Å; nearest metal In at 2.58 Å", "from_the_defect_Å": 1.82, "in_the_perfect_film": "O at 1.91, 1.97, 2.04 and 2.07 Å; nearest metal In at 2.85 Å", "moved_from_there_Å": 0.18, "s_electrons_gained_in_r²SCAN": 0.06, "initial-state_shift_in_r²SCAN_eV": 0.92, "of_which_the_change_from_the_perfect_film_eV": 0.75, "shift_with_the_hole_eV": {"r²SCAN": -0.05, "LAK": -0.1, "HSE06": -0.19}}], "other_atoms_within_4_Å": {"columns": "the atom (and its neighbours), its distance from the defect in Å, its initial-state shift in r²SCAN, and the change in that from the perfect film, in eV", "rows": ["In 29 (4 O, was 5 O) 2.15 0.27 0.35", "O 91 (In3Zn) 2.61 0.54 0.14", "O 101 (In3) 2.70 0.06 0.26", "O 116 (In3) 2.72 -0.37 0.10", "O 161 (In2Zn) 2.90 0.30 0.23", "In 35 (5 O) 3.00 0.24 0.36", "O 105 (In2Zn, was In3Zn) 3.19 -0.23 0.01", "O 95 (In3Zn) 3.28 -0.13 -0.04", "O 140 (In3Zn) 3.31 -0.06 -0.06", "In 12 (6 O) 3.34 0.02 -0.02", "O 123 (In2Zn) 3.48 -0.38 -0.03", "O 149 (In2Zn2) 3.64 -0.02 -0.10"]}, "initial-state_shifts_in_r²SCAN_of_the_cell's_95_O": {"mean_change_from_the_perfect_film_of_the_10_within_4_Å_eV": 0.08, "greatest_eV": {"here": 0.76, "at_the_same_sites_in_the_perfect_film": 0.72}, "number_over_+0.8_eV": {"here": 0, "at_the_same_sites_in_the_perfect_film": 0}}, "mean_seconds_for_one_hole_on_16_vCPUs,_with_the_last_two_starting_from_r²SCAN's_orbitals": {"the start in PBEsol": 220, "r²SCAN": 420, "LAK": 419, "HSE06": 1966}, "run_times": ["r²SCAN ground state, with core levels and field gradients, in VASP, 2 runs (167 to 168 atoms): 530 to 731 s each on 16 vCPUs (AMD EPYC, Intel Xeon).", "single points with a core hole in r²SCAN, then LAK, then HSE06, in VASP, 3 runs (167 atoms): 2,745 to 3,488 s each on 16 vCPUs (AMD EPYC, Intel Xeon).", "LAK ground state, with core levels and field gradients, in VASP (167 atoms): 865 s on 16 vCPUs (AMD EPYC).", "HSE06 ground state, with core levels and field gradients, in VASP (167 atoms): 2,406 s on 16 vCPUs (Intel Xeon)."]}